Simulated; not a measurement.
{"fragment": "Si2H6", "formula": "Si2H6", "covered_by": "Si*, 12 in the cell, or 8.8 a nm²", "face": "C54-TiSi₂(111)", "about": "Part of a network of reactions for the thermal atomic layer deposition of TiSi2 on itself. The slab was cut from the crystal at rev-vdW-DF2's lattice (a = 4.805, b = 8.267, c = 8.541 Å), and is 6.9 Å thick, with its lowest 42% of atoms held and Si outermost. In rev-vdW-DF2 it had the lowest surface energy of 26 endings of 9 low-index faces that aren't polar, each in its smallest cell, at chemical potentials midway between those of the film's equilibria with its two neighbouring solids. In rev-vdW-DF2's tests of this slab with Cl, CO and an adatom, a finer k-mesh than the energies' moved an energy of adsorption by up to 0.01 eV (1.1%), a wider cell (where the site was the same) by 0.006 eV (0.5%), and more held layers by 0.04 eV (3.5%), where the percentages are of those energies' mean size. The film is taken to be this form of the crystal, though it may grow in another, or be amorphous.", "method": "Plane-wave PAW DFT in our DFT code. rev-vdW-DF2 made the structures and vibrations, from starts that learned potentials proposed, and r²SCAN+rVV10, optB88-vdW and RPBE are single points on those structures. optB88-vdW is close kin to rev-vdW-DF2, so their agreement shows little. RPBE has no dispersion, so it binds large fragments too weakly, to the slab and to each other. A star marks what is adsorbed. Energies are electronic, with no zero-point energy unless they say so. PET-MAD ran with D3 dispersion. The slab is Ti24Si48, with its lowest 30 atoms held, in a cell of 1.36 nm² by 25 Å, with a dipole correction. Its k-mesh is 2×2 shifted for structures and 3×3 for energies, which are extrapolated from a Gaussian smearing of 0.2 eV. Each energy had a search for lower electronic states. rev-vdW-DF2's also tested for a magnet, and the other methods have spin only where it found one. In a bond or a structure the slab's atoms are marked (s) and the layer's (l), and z is from the slab's highest atom under the layer alone. Atoms count as bonded within 1.22 times the sum of their covalent radii plus 0.1 Å, and hollows of different stacking aren't told apart. Wavenumbers are with the slab held still, so by the reduced mass the stretch of a bond to one of its atoms is too low, by up to about half where that atom is much the lighter. The layer is held still too, so the stretch of a heavy atom's bond to one of its light atoms can be several times too low. The layer serves as the surface. Its atoms stay near their places in the lowest arrangement found in which all touch the slab, and none of the slab's moves by over about 1.8 Å. Each energy is taken against that layer alone. Whatever the equation names is added to the whole layer. Whether such a layer would form, or last at a process's temperature, isn't tested here.", "the_layer_alone_in_rev-vdW-DF2": {"copies_by_their_bonds": {"Si to 4 Si and 2 Ti": 6, "Si to 2 Si and 1 Ti": 6}, "contacts_of_bonding_length_between_copies": {"Si–Si": 12}, "it_rebuilds_the_face": "It moves atoms of the slab by up to about 1.2 Å."}, "known_errors": ["Against 9 binding energies of H, O and small molecules on Ru, Rh and Ir, derived from measurements, the mean absolute error was 0.33 eV (29% of the mean size) in rev-vdW-DF2, 0.49 (43%) in r²SCAN+rVV10, 0.33 (29%) in optB88-vdW and 0.29 (25%) in RPBE. In rev-vdW-DF2, all of them were too strong. RPBE's error is mostly that of NH₃ and two alkanes, which it binds too weakly or not at all. In rev-vdW-DF2, 7 differences between them of over 0.2 eV (0.61 on average) were 25% off, and 100% had the right sign. So rev-vdW-DF2 missed our pass mark (0.2 eV and 25%, with differences under 50% off and 85% right in sign). Trends between faces are barely tested. No measured case had a halogen, a precursor or a large ligand, or was on Mo or a compound.", "That check is of clean faces. Among spectators only two values were checked, water's binding among O on Ru and CO's barrier to burning among O on Rh (with 0.44 of a layer, against the measured 0.5), and the mean absolute error was 0.18 eV (20% of the mean size) in rev-vdW-DF2, 0.33 (37%) in r²SCAN+rVV10, 0.18 (21%) in optB88-vdW and 0.27 (30%) in RPBE. These are too few for a pass.", "A lower arrangement may exist. A fragment that is no step's reactant has seldom had such a start.", "Of 161 random states and tops on covered faces, a search twice as long from another seed found one lower by over 0.1 eV for 29 (18%), by 1.12 eV at most, and only a higher one for 25. It found one for 1 of the 2 that had none.", "In 14 random cases with no spin in the narrower cells, VASP's r²SCAN+rVV10 gave the saddles' heights over their two ends within 0.008 eV of this program's on average (1.0% of their mean size), and 0.04 eV at worst."], "search": "The learned potential PET-MAD relaxed 40 starts, and then 16 changes to the lowest. The starts brought the free molecule down onto the layer, so a lower form may lie behind a barrier. Another learned potential relaxed the lowest again, with more starts. DFT relaxed 5 of the proposed structures.", "reaction": "Si2H6(g) → Si2H6*", "its_energy_eV": {"covered": {"rev-vdW-DF2": -0.37, "r²SCAN+rVV10": -0.34, "optB88-vdW": -0.45, "RPBE": 0.22, "range": "0.67 eV, 194% of their mean size (0.11 eV without RPBE)", "signs": "differ, but only by RPBE's"}, "clean": {"rev-vdW-DF2": -0.58, "r²SCAN+rVV10": -0.6, "optB88-vdW": -0.52, "RPBE": 0.21}}, "rise_from_the_clean_face_eV": {"rev-vdW-DF2": 0.21, "r²SCAN+rVV10": 0.26, "optB88-vdW": 0.07, "RPBE": 0.0, "range": "0.26 eV, 193% of their mean size (0.19 eV without RPBE)", "signs": "too near zero to tell"}, "in_rev-vdW-DF2": {"bonded": "no bond to the slab", "bonded_on_the_clean_face": "Si to 1 Si and 1 Ti; H to 1 Si and 1 Ti", "bonds_to_the_slab_Å": "none, and the nearest contact is 3.09 Å", "own_bonds_Å": {"Si1–H2": 1.49, "Si1–H3": 1.5, "Si1–H4": 1.5, "Si1–Si5": 2.35, "Si5–H6": 1.5, "Si5–H7": 1.49, "Si5–H8": 1.5}, "bader_charge_e": -0.04, "bader_charges_e": {"Si1": 1.92, "H2": -0.65, "H3": -0.64, "H4": -0.66, "Si5": 1.94, "H6": -0.66, "H7": -0.65, "H8": -0.64}, "work_function_eV": {"the_layer_alone": 5.03, "with_it": 5.0}, "wavenumbers_cm-1": "34 38 53 60 82 134 192 363 369 414 595 602 805 882 898 903 915 917 2126 2137 2139 2147 2150 2154", "structure_Å": "Si1 0.00 0.00 4.04; H2 -1.23 0.72 4.50; H3 0.20 -1.21 4.91; H4 -0.22 -0.47 2.64; Si5 1.88 1.40 4.23; H6 1.76 2.63 3.40; H7 3.12 0.67 3.83; H8 2.02 1.81 5.66"}, "notes": ["Si2H6* is bound differently on the clean face (Si to 1 Si and 1 Ti; H to 1 Si and 1 Ti), so the two faces' values are of unlike states."], "doubts": ["Some of these results are doubtful; see the notes after them."], "notes_on_the_results": {"doubts": ["In rev-vdW-DF2 2 of 5 starts of Si2H6* on the clean face didn't stay as they were. The lowest of those became SiH3SiH2* + H*, 0.02 eV below the given state, which may be short-lived."]}, "run_times": ["a search for a fragment's layers with the learned potential PET-MAD (102 atoms): 2,171 s on 16 vCPUs (AMD EPYC).", "anneals by molecular dynamics, and relaxations with a learned potential, and not DFT (84 atoms): 143 s on one shared H100.", "relaxations with a learned potential, and not DFT, 2 runs (84 to 92 atoms): 1 to 14 s each on one shared H100.", "rev-vdW-DF2 relaxation of a slab in our DFT code, 7 runs (84 to 92 atoms): 62 to 270 s each on 16 vCPUs (AMD EPYC, Intel Xeon).", "rev-vdW-DF2 single point on a slab in our DFT code, with a search for lower electronic states, 4 runs (84 to 92 atoms): 19 to 446 s each on 16 vCPUs (AMD EPYC, Intel Xeon).", "a search for a fragment's poses with the learned potential PET-MAD (92 atoms): 196 s on 16 vCPUs (AMD EPYC).", "r²SCAN+rVV10 single point on a slab in our DFT code, with a search for lower electronic states, 2 runs (84 to 92 atoms): 125 to 167 s each on 16 vCPUs (AMD EPYC).", "optB88-vdW single point on a slab in our DFT code, with a search for lower electronic states, 2 runs (84 to 92 atoms): 31 to 71 s each on 16 vCPUs (AMD EPYC, Intel Xeon).", "RPBE single point on a slab in our DFT code, with a search for lower electronic states, 2 runs (84 to 92 atoms): 67 to 77 s each on 16 vCPUs (AMD EPYC, Intel Xeon).", "rev-vdW-DF2 force constants of an adsorbate by finite differences in our DFT code, 2 runs (92 atoms): 256 to 389 s each on 16 vCPUs (AMD EPYC)."]}